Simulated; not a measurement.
{"formula": "Li2Sn(OH)6·2H2O", "space_group": "P2_1/c", "property": "one free layer's structure and bands, and the energy to peel it off the crystal", "method": {"name": "r²SCAN+rVV10, with HSE06 for the gap that is marked so", "program": "dft", "known_error": "In our tests its exfoliation energies lay within the wide scatter of measurements for three crystals and 35% under the one measurement for a fourth, the gaps of 11 monolayers were on average a fifth narrower than tunnelling spectra give on a substrate (which itself narrows them), and the ionisation energies of three dichalcogenides were within 0.15 eV of the usual values on a substrate, so that with the narrow gaps their affinities came out 0.4 to 0.6 eV too large, while wide-gap BN's ionisation energy was 1.5 eV too small. Those tests were all without HSE06."}, "notes": ["The layers touch through hydrogen atoms and may be held by hydrogen bonds, which hold none of the crystals in our tests.", "Here k is in the reciprocal vectors of the layer's cell.", "The layer's other figures leave out spin–orbit coupling.", "The shortest contact between the crystal's layers is O–H.", "The layer was relaxed with about 14 Å of vacuum between its images, keeping its symmetry, and wasn't tested for distortions or unstable vibrations. Its cell is converged to about 0.3% by its stress, with any steps made between relaxations in fixed cells.", "The space group and the ground state are the bulk crystal's, as are the sizes of the errors in the later notes, though their warnings about the method hold for the layer too.", "The remaining notes are on the crystal's structure and ground state.", "The gap in r²SCAN+rVV10 is typically 20 to 30% too narrow, by our tests."], "caution": "Some of these results are doubtful; see the notes after them.", "values": {"exfoliation_energy_meV_per_Å2": 35.9, "exfoliation_energy_meV_per_atom": 54, "exfoliation_energy_without_relaxing_the_layer_meV_per_Å2": 46.4, "layer_band_gap_eV": 4.93, "layer_gap_is_direct": null, "layer_least_direct_gap_eV": 5.03, "layer_least_direct_gap_at": "Γ", "layer_band_gap_hse06_eV": 5.98, "layer_band_gap_with_spin_orbit_eV": 4.93, "layer_ionisation_energy_eV": 6.49, "layer_electron_affinity_eV": 1.56, "layer_magnetic_order": "none", "layer_thickness_between_outermost_nuclei_Å": 4.16, "layer_strain_when_freed_percent": {"least": -2.3, "greatest": 1.6}, "layer_spacing_in_the_crystal_Å": 5.14, "shortest_contact_between_layers_Å": 1.81}, "structure": {"free_layer": {"layer_group_in_its_standard_setting": "p-1", "cell": {"a": 5.909, "b": 6.131, "gamma": 119.47}, "columns": ["element", "x", "y", "height_Å"], "atoms": [["Li", 0.3318, 0.6647, -0.613], ["Li", 0.6682, 0.3353, 0.613], ["Sn", 0.0, 0.0, 0.0], ["O", 0.6801, 0.3525, -1.374], ["O", 0.6836, 0.7895, -1.264], ["O", 0.1199, 0.3164, -1.2], ["O", 0.2146, 0.8919, -1.117], ["O", 0.7854, 0.1081, 1.117], ["O", 0.8801, 0.6836, 1.2], ["O", 0.3164, 0.2105, 1.264], ["O", 0.3199, 0.6475, 1.374], ["H", 0.7158, 0.883, -2.082], ["H", 0.2128, 0.2993, -1.948], ["H", 0.8481, 0.3605, -1.523], ["H", 0.702, 0.5213, -1.518], ["H", 0.3775, 0.0425, -1.327], ["H", 0.6225, 0.9575, 1.327], ["H", 0.298, 0.4787, 1.518], ["H", 0.1519, 0.6395, 1.523], ["H", 0.7872, 0.7007, 1.948], ["H", 0.2842, 0.1171, 2.082]], "relaxed_in": "r²SCAN+rVV10"}, "bulk_crystal": {"cell": {"a": 6.043, "b": 10.284, "c": 5.957, "beta": 117.98}, "sites": [["Li", "4e", 0.3274, 0.0665, 0.655], ["Sn", "2a", 0, 0, 0], ["O", "4e", 0.0896, 0.1165, 0.7721], ["O", "4e", 0.2111, 0.1202, 0.3074], ["O", "4e", 0.3261, 0.6057, 0.6051], ["O", "4e", 0.3497, 0.6281, 0.1792], ["H", "4e", 0.0646, 0.6227, 0.8894], ["H", "4e", 0.1507, 0.2103, 0.2885], ["H", "4e", 0.3014, 0.6972, 0.6328], ["H", "4e", 0.3594, 0.6242, 0.3515], ["H", "4e", 0.477, 0.1314, 0.3036]], "relaxed_in": "r²SCAN+rVV10", "starting_structure": "a measured one from the Crystallography Open Database"}}, "ground_state": {"method": "r²SCAN+rVV10", "program": "dft", "energy_above_hull_meV_per_atom": 0, "magnetic_order": "none"}, "notes_on_the_results": {"notes": ["The layer's gap comes out indirect, with its valence top at k = (0, 0.5) and its conduction bottom at Γ, but by under 0.1 eV, too little for the method to settle.", "In HSE06, by the DFT code, at the same positions and without spin–orbit coupling, the layer's gap is 5.98 eV, indirect by 0.10 eV. The crystal's gap in HSE06 is 6.33 eV.", "In the DFT code's r²SCAN+rVV10, the layer's gap is 4.93 eV with spin–orbit coupling and 4.93 eV without."]}, "run_times": {"this_property": ["r²SCAN+rVV10 single point, 17 runs: from 6 s (21 atoms, 16 k-points, cell with vacuum) to 17 s (42 atoms, 48 k-points) on 16 vCPUs (AMD EPYC), summing to 3.2 min.", "r²SCAN+rVV10 relaxation in a fixed cell, 10 runs: from 8 s (21 atoms, 16 k-points, cell with vacuum, 4 steps) to 35 s (21 atoms, 16 k-points, cell with vacuum, 5 steps) on 16 vCPUs (AMD EPYC), summing to 3.1 min.", "r²SCAN+rVV10 single point with band energies, 4 runs (21 atoms, 16 k-points, cell with vacuum): from 7 s (bands at 25 k-points) to 13 s (bands at 74 k-points) on 16 vCPUs (AMD EPYC), summing to 42 s.", "HSE06 single point with band energies, 2 runs: 18 s (21 atoms, 12 k-points, bands at 3 k-points, cell with vacuum) and 22 s (42 atoms, 18 k-points, bands at 2 k-points) on 16 vCPUs (AMD EPYC).", "r²SCAN+rVV10+SOC single point with band energies (21 atoms, 16 k-points, bands at 14 k-points, cell with vacuum): 17 s on 16 vCPUs (AMD EPYC).", "Together these used 2.1 vCPU-hours."]}}